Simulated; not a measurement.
{"series": "A molecule breaks one of a surface atom's bonds (the etchant: HX; the proton's relay: none; the surface: Si(100)-(2×1), with one X on each dimer atom; the site: 1; the bond: to *Ge (a back bond); the atom's end groups: X₃; the atom's bonds to the solid: 1; the earlier steps: 2 × X₂; the atom's replaced neighbours: 2 Ge)", "what_changes": "the halogen X", "about": "These values are gathered from the members' own records, and the series may have further members that aren't given here. A pair of members is compared in the methods that have both. The methods disagree on it if two put it in opposite orders, each by more than any stated margin, and it's otherwise too close to tell if one is within that margin. Signs are counted likewise. A percentage is null where the mean size is within the margin. Agreement between methods doesn't show that they're right.", "quantities": [{"quantity": "the adsorption energy, in eV", "methods_and_checks": [{"for": ["F"], "about": "Plane-wave PAW DFT on slabs in the DFT code, with no zero-point terms. A learned potential proposed the structures, r²SCAN+rVV10 converged them, and any other method is a single point on those. Where 17 saddles from the same search were set against experiments, mostly for small molecules on silicon and metals, r²SCAN+rVV10's energy from the gas was off by 0.38 eV on average (70% of their mean size), and too low in 16. Against seven measured activation energies of eliminations from silanes, halodisilanes and germanes in the gas, r²SCAN+rVV10 with zero-point terms was off by 0.18 eV on average (8%), and missed our mark on the changes between like reactions (0.28 eV off, or about 100% of their mean size). On those molecules ωB97M-V (7%) and CCSD(T) (5%) met our marks. The highest step of one atom's removal didn't predict the measured activation energies of eight whole etches of Si and SiO₂, and missed our mark. Three of those, all by halogens or their atoms, had a stage for which no path to a stable product was found, and the other five were off by 0.8 eV on average (about 80%). RPBE has no dispersion term, so can put a state that dispersion binds, as it does a large adsorbed molecule, far too high. The methods' agreement is therefore also counted without it. A value “on a cluster” is a hybrid's on the slab, corrected to the named method on a cluster that is cut from it, and so isn't independent of that hybrid's."}, {"for": ["Cl"], "about": "Plane-wave PAW DFT on slabs in the DFT code, with no zero-point terms. A learned potential proposed the structures, r²SCAN+rVV10 converged them, and any other method is a single point on those. Where 17 saddles from the same search were set against experiments, mostly for small molecules on silicon and metals, r²SCAN+rVV10's energy from the gas was off by 0.38 eV on average (70% of their mean size), and too low in 16. Against seven measured activation energies of eliminations from silanes, halodisilanes and germanes in the gas, r²SCAN+rVV10 with zero-point terms was off by 0.18 eV on average (8%), and missed our mark on the changes between like reactions (0.28 eV off, or about 100% of their mean size). On those molecules ωB97M-V (7%) and CCSD(T) (5%) met our marks. The highest step of one atom's removal didn't predict the measured activation energies of eight whole etches of Si and SiO₂, and missed our mark. Three of those, all by halogens or their atoms, had a stage for which no path to a stable product was found, and the other five were off by 0.8 eV on average (about 80%). RPBE has no dispersion term, so can put a state that dispersion binds, as it does a large adsorbed molecule, far too high. The methods' agreement is therefore also counted without it."}], "members": [{"member": "F", "note": "Its own record lists a doubt. Its path starts with one bond already parted, for which no saddle was located. Earlier steps left its group in a pit, and the value includes the relief of any strain there.", "r²SCAN+rVV10": -0.35, "HSE06-D3(BJ)": -0.22, "rev-vdW-DF2": -0.24, "RPBE": 0.12, "ωB97M-V on a cluster": -0.24}, {"member": "Cl", "note": "Its own record lists a doubt. Earlier steps left its group in a pit, and the value includes the relief of any strain there. Its layer is crowded, and the value includes that strain or its relief.", "r²SCAN+rVV10": -0.21, "HSE06-D3(BJ)": -0.23, "rev-vdW-DF2": -0.2, "RPBE": 0.05}], "agreement": {"margin": 0.03, "all methods but RPBE and ωB97M-V on a cluster": {"on_each_member's_sign": {"agree": 2, "disagree": 0}, "on_each_pair's_order": {"agree": 0, "disagree": 0, "too_close_to_tell": 1}}, "all methods": {"on_each_member's_sign": {"agree": 0, "disagree": 2}, "on_each_pair's_order": {"agree": 0, "disagree": 1}}, "HSE06-D3(BJ) against r²SCAN+rVV10": {"on_each_member's_sign": {"agree": 2, "disagree": 0}, "on_each_pair's_order": {"agree": 0, "disagree": 0, "too_close_to_tell": 1}, "mean_difference": 0.055, "mean_absolute_difference_as_percent_of_the_mean_size": 26.8, "mean_absolute_difference_in_changes_between_members_as_percent_of_their_mean_size": 107.1}, "rev-vdW-DF2 against r²SCAN+rVV10": {"on_each_member's_sign": {"agree": 2, "disagree": 0}, "on_each_pair's_order": {"agree": 1, "disagree": 0}, "mean_difference": 0.06, "mean_absolute_difference_as_percent_of_the_mean_size": 21.4, "mean_absolute_difference_in_changes_between_members_as_percent_of_their_mean_size": 71.4}, "RPBE against r²SCAN+rVV10": {"on_each_member's_sign": {"agree": 0, "disagree": 2}, "on_each_pair's_order": {"agree": 0, "disagree": 1}, "mean_difference": 0.365, "mean_absolute_difference_as_percent_of_the_mean_size": 130.4, "mean_absolute_difference_in_changes_between_members_as_percent_of_their_mean_size": 150.0}}}, {"quantity": "the reaction energy, in eV", "methods_and_checks": [{"for": ["F"], "about": "Plane-wave PAW DFT on slabs in the DFT code, with no zero-point terms. A learned potential proposed the structures, r²SCAN+rVV10 converged them, and any other method is a single point on those. Where 17 saddles from the same search were set against experiments, mostly for small molecules on silicon and metals, r²SCAN+rVV10's energy from the gas was off by 0.38 eV on average (70% of their mean size), and too low in 16. Against seven measured activation energies of eliminations from silanes, halodisilanes and germanes in the gas, r²SCAN+rVV10 with zero-point terms was off by 0.18 eV on average (8%), and missed our mark on the changes between like reactions (0.28 eV off, or about 100% of their mean size). On those molecules ωB97M-V (7%) and CCSD(T) (5%) met our marks. The highest step of one atom's removal didn't predict the measured activation energies of eight whole etches of Si and SiO₂, and missed our mark. Three of those, all by halogens or their atoms, had a stage for which no path to a stable product was found, and the other five were off by 0.8 eV on average (about 80%). RPBE has no dispersion term, so can put a state that dispersion binds, as it does a large adsorbed molecule, far too high. The methods' agreement is therefore also counted without it. A value “on a cluster” is a hybrid's on the slab, corrected to the named method on a cluster that is cut from it, and so isn't independent of that hybrid's."}, {"for": ["Cl"], "about": "Plane-wave PAW DFT on slabs in the DFT code, with no zero-point terms. A learned potential proposed the structures, r²SCAN+rVV10 converged them, and any other method is a single point on those. Where 17 saddles from the same search were set against experiments, mostly for small molecules on silicon and metals, r²SCAN+rVV10's energy from the gas was off by 0.38 eV on average (70% of their mean size), and too low in 16. Against seven measured activation energies of eliminations from silanes, halodisilanes and germanes in the gas, r²SCAN+rVV10 with zero-point terms was off by 0.18 eV on average (8%), and missed our mark on the changes between like reactions (0.28 eV off, or about 100% of their mean size). On those molecules ωB97M-V (7%) and CCSD(T) (5%) met our marks. The highest step of one atom's removal didn't predict the measured activation energies of eight whole etches of Si and SiO₂, and missed our mark. Three of those, all by halogens or their atoms, had a stage for which no path to a stable product was found, and the other five were off by 0.8 eV on average (about 80%). RPBE has no dispersion term, so can put a state that dispersion binds, as it does a large adsorbed molecule, far too high. The methods' agreement is therefore also counted without it."}], "members": [{"member": "F", "note": "Its own record lists a doubt. Earlier steps left its group in a pit, and the value includes the relief of any strain there.", "r²SCAN+rVV10": -1.21, "HSE06-D3(BJ)": -1.15, "rev-vdW-DF2": -1.18, "RPBE": -1.86, "ωB97M-V on a cluster": -1.21}, {"member": "Cl", "note": "Its own record lists a doubt. Earlier steps left its group in a pit, and the value includes the relief of any strain there. Its layer is crowded, and the value includes that strain or its relief.", "r²SCAN+rVV10": -2.71, "HSE06-D3(BJ)": -2.42, "rev-vdW-DF2": -2.43, "RPBE": -4.0}], "agreement": {"margin": 0.03, "all methods but RPBE and ωB97M-V on a cluster": {"on_each_member's_sign": {"agree": 2, "disagree": 0}, "on_each_pair's_order": {"agree": 1, "disagree": 0}}, "all methods": {"on_each_member's_sign": {"agree": 2, "disagree": 0}, "on_each_pair's_order": {"agree": 1, "disagree": 0}}, "HSE06-D3(BJ) against r²SCAN+rVV10": {"on_each_member's_sign": {"agree": 2, "disagree": 0}, "on_each_pair's_order": {"agree": 1, "disagree": 0}, "mean_difference": 0.175, "mean_absolute_difference_as_percent_of_the_mean_size": 8.9, "mean_absolute_difference_in_changes_between_members_as_percent_of_their_mean_size": 15.3}, "rev-vdW-DF2 against r²SCAN+rVV10": {"on_each_member's_sign": {"agree": 2, "disagree": 0}, "on_each_pair's_order": {"agree": 1, "disagree": 0}, "mean_difference": 0.155, "mean_absolute_difference_as_percent_of_the_mean_size": 7.9, "mean_absolute_difference_in_changes_between_members_as_percent_of_their_mean_size": 16.7}, "RPBE against r²SCAN+rVV10": {"on_each_member's_sign": {"agree": 2, "disagree": 0}, "on_each_pair's_order": {"agree": 1, "disagree": 0}, "mean_difference": -0.97, "mean_absolute_difference_as_percent_of_the_mean_size": 49.5, "mean_absolute_difference_in_changes_between_members_as_percent_of_their_mean_size": 42.7}}}]}